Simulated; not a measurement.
{"formula": "ScAu2", "space_group": "I4/mmm", "property": "vacancy", "of": {"defect": "Sc vacancy", "charge": 0}, "method": {"name": "r²SCAN supercell, relaxed in a fixed cell", "program": "dft", "known_error": "In 25 pure metals the vacancy's energy was 0.3 eV from the measured one on average and up to 1.1 eV off; no alloy or metallic compound was checked, and of magnetic compounds only two oxides, whose O vacancies were 0.3 and 0.9 eV too high."}, "notes": ["It is in a supercell of 48 atoms that repeats every 10.0 Å.", "In the compound the chemical potential of Sc is at most its element's, and wherever it is lower, the vacancy costs less by as much.", "The values leave out spin–orbit coupling."], "structure": {"cell": {"a": 3.542, "c": 8.757}, "sites": [["Sc", "2a", 0, 0, 0], ["Au", "4e", 0, 0, 0.3368]], "relaxed_in": "r²SCAN", "starting_structure": "a calculated one from the Materials Project"}, "values": {"formation_energy_with_its_atom_put_in_its_element_eV": 3.77, "the_same_with_no_atom_moved_eV": 3.85, "element_as": "hcp Sc (space group P6_3/mmc, ferromagnetic in r²SCAN, unlike the real metal; the moments lower that metal by about 40 meV per Sc atom)", "change_of_net_moment_muB": 0.0}, "ground_state": {"method": "r²SCAN", "program": "dft", "energy_above_hull_meV_per_atom": 0, "magnetic_order": "none"}, "notes_on_the_results": {"notes": ["Relaxing moves the nearest atoms: 10 Au by 0.04 Å inwards on average.", "A learned potential (PET-OMat) gave DFT its first guess, and found no other low minimum by pushing the atoms around this vacancy."]}, "run_times": {"this_property": ["The learned potential PET-OMat, relaxations of a supercell with a vacancy (47 atoms, 1 defect position): 30 s on 16 vCPUs (AMD EPYC).", "r²SCAN relaxation in a fixed cell, 2 runs (16 k-points, 4 steps): 14 s (48 atoms) and 20 s (47 atoms) on 16 vCPUs (AMD EPYC).", "r²SCAN single point, 3 runs (47 atoms): from 20 s (16 k-points, spin-polarised) to 49 s (200 k-points) on 16 vCPUs (AMD EPYC), summing to 91 s.", "r²SCAN single point, 2 runs (3 atoms): 5 s (256 k-points) and 9 s (3,200 k-points) on 4 vCPUs (AMD EPYC).", "r²SCAN single point (47 atoms, 16 k-points): 9 s on 16 vCPUs (AMD EPYC).", "Together these used 45 vCPU-minutes.", "Its runs, timed or not, include those on the perfect crystal, but not any shared ones behind its element's energy."]}}